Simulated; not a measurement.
{"formula": "Y3Fe2Si4", "space_group": "C2/m", "property": "electric field gradients and quadrupole couplings", "method": {"name": "r²SCAN", "program": "dft", "known_error": "In our tests on 74 crystals, none a known magnet or with a U, 83 quadrupole couplings lay typically 10% from the measured ones, but small ones can be far off, and in four salts with nearly degenerate d orbitals Fe's Mössbauer splittings were mostly 1.6 to 3 times too large."}, "notes": ["The gradients are for atoms at rest. Vzz is the tensor's principal value of largest size. A site's number counts its element's sites in the structure's order.", "The gradients are those of the magnetic state, whose order, uneven filling of the orbitals or slight distortion can give a site a gradient or an asymmetry that the structure's symmetry forbids. Where it makes a site's atoms differ, the largest is given.", "The remaining notes are on the crystal's structure and ground state.", "r²SCAN puts the magnetic metals Cr, Fe and Co too low in energy beside many of their compounds, so one that has been made can seem unstable, most of all where that element is among its competing phases.", "r²SCAN can give a metal moments that are too large, or that the real one lacks, and can choose the wrong order."], "caution": "Some of these results are doubtful; see the notes after them.", "values": {"sites": {"Y1": {"Vzz_1e21_V_per_m2": 0.53, "asymmetry": 0.63}, "Y2": {"Vzz_1e21_V_per_m2": -2.71, "asymmetry": 0.11}, "Fe": {"Vzz_1e21_V_per_m2": 3.76, "asymmetry": 0.34, "Vzz_axis": "towards a neighbouring Si"}, "Si1": {"Vzz_1e21_V_per_m2": -4.18, "asymmetry": 0.79}, "Si2": {"Vzz_1e21_V_per_m2": -3.85, "asymmetry": 0.73}}}, "structure": {"cell": {"a": 10.547, "b": 4.089, "c": 7.991, "beta": 107.6}, "sites": [["Y", "2a", 0, 0, 0], ["Y", "4i", 0.3783, 0, 0.3079], ["Fe", "4i", 0.3159, 0, 0.6491], ["Si", "4i", 0.1055, 0, 0.4095], ["Si", "4i", 0.2809, 0, 0.9252]], "relaxed_in": "r²SCAN", "starting_structure": "a calculated one from the Alexandria database"}, "ground_state": {"method": "r²SCAN", "program": "dft", "energy_above_hull_meV_per_atom": 66, "magnetic_order": "antiferromagnetic"}, "notes_on_the_results": {"notes": ["By Löwdin's projections, Fe's d orbitals hold 6.87 electrons, and dxy + dx²−y² − (dxz + dyz)/2 − dz² is +0.09, with z along the axis of Vzz. These counts move charge from anions to cations, so they compare only between sites with like neighbours, and to about 0.03 electron. A positive imbalance makes Vzz more positive, but uneven p orbitals, which aren't counted, often outweigh it.", "At Y1, Y2, Si1 and Si2, a coarser mesh of k-points may change the gradient by up to a quarter, or by 0.04 × 10²¹ V/m² where it is small.", "The remaining notes are on the crystal's structure and ground state.", "In its magnetic order, a distortion shifts atoms by up to 0.03 Å, which is averaged out in the structure that is given."]}, "run_times": {"this_property": ["r²SCAN single point with electric field gradients, 2 runs (18 atoms, spin-polarised): 1.7 min (315 k-points) and 3.7 min (616 k-points) on 16 vCPUs (AMD EPYC).", "r²SCAN single point (18 atoms, 315 k-points, spin-polarised): 2.6 min on 16 vCPUs (AMD EPYC).", "Together these used 2.2 vCPU-hours."]}}